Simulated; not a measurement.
{"formula": "K3Cu2InF9", "space_group": "C2/m", "property": "band gap", "method": {"name": "HSE06, without phonons or spin–orbit coupling", "program": "dft", "known_error": "In our tests HSE06 and r²SCAN disagreed on which magnets are half-metals, as on Co₂MnSi and Co₂FeSi, and we have no test of one spin's gap against measurement."}, "notes": ["HSE06 exaggerates a metal's splitting of the spins, and can make a half-metal of one that really has no such gap, or no moments.", "The calculation keeps the crystal's symmetry, so it could miss a gap that needs orbitals or charges to order, or atoms to pair.", "The remaining notes are on the crystal's structure and ground state.", "Without a U, r²SCAN can turn an insulating oxide or halide with moments into a metal.", "r²SCAN can give a metal moments that are too large, or that the real one lacks, and can choose the wrong order."], "caution": "The crystal's structure or ground state is in some doubt; see the notes after the results.", "values": {"band_gap_eV": 0.0, "gap_of_one_spin_eV": 3.48, "sizes_of_the_largest_moments_within_atomic_spheres_μB": {"Cu": 0.44}}, "structure": {"cell": {"a": 10.387, "b": 5.743, "c": 7.3, "beta": 92.91}, "sites": [["K", "2a", 0, 0, 0], ["K", "4i", 0.3344, 0, 0.6994], ["Cu", "4i", 0.3314, 0, 0.1565], ["In", "2c", 0, 0, 0.5], ["F", "2b", 0, 0.5, 0], ["F", "4e", 0.25, 0.25, 0], ["F", "4i", 0.1483, 0, 0.3229], ["F", "8j", 0.0951, 0.2539, 0.6592]], "relaxed_in": "r²SCAN", "starting_structure": "a calculated one from the Alexandria database"}, "ground_state": {"method": "r²SCAN", "program": "dft", "energy_above_hull_meV_per_atom": 52, "band_gap_eV": 0.0, "magnetic_order": "ferromagnetic", "kind_of_order_is_decided_in_this_method": false}, "notes_on_the_results": {"notes": ["The valence and conduction bands overlap, by at least 0.05 eV.", "It is a half-metal in HSE06: the majority spin has a gap of 3.48 eV, with the Fermi level about 2.2 eV above the gap's lower edge.", "In r²SCAN it is a half-metal too.", "The remaining notes are on the crystal's structure and ground state.", "The crystal's relaxation began in space group P-3m1 with 15 atoms in the primitive cell, and didn't keep that symmetry.", "The magnetic order is undecided, since the lowest states are too close to rank with confidence."]}, "run_times": {"this_property": ["HSE06 single point with band energies, 2 runs (15 atoms, 75 k-points, bands at 10 k-points, spin-polarised): 33 to 35 s each on 16 vCPUs (AMD EPYC).", "PBEsol+U single point, 2 runs (15 atoms, 18 k-points, spin-polarised): 12 to 14 s each on 4 vCPUs (Intel Xeon).", "PBEsol+U search for the lowest filling of the orbitals (15 atoms, 18 k-points, spin-polarised, light settings): 46 s on 4 vCPUs (Intel Xeon).", "Together these used 23 vCPU-minutes."]}}